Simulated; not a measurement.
{"formula": "BaHf(PO4)2", "space_group": "P-3m1", "property": "large polarons", "method": {"name": "r²SCAN, by Fröhlich's model and Feynman's solution of it, from the band masses, the Born charges and the vibrations at Γ", "program": "dft", "known_error": "In our tests on six simple semiconductors and halides, the electrons' coupling lay within 20% of the value that follows from measurements in five (listed by Devreese, arXiv:cond-mat/0004497) and was half of it in CuCl (whose measured phonon we took from memory), and holes, edges of d or f bands and compounds of Pb, Bi or Po weren't tested."}, "notes": ["Spin–orbit coupling is left out. Where an edge is made of the levels of Hf, other than s levels, it can change that carrier's mass severalfold, and the other values change with the mass.", "Masses are in electron masses, at the polar phonons' energy from each band edge, and α is the Fröhlich coupling. The model leaves out short-range forces, which can trap a carrier whatever its α.", "The remaining notes are on the crystal's structure and ground state.", "The gap in r²SCAN is typically 20 to 30% too narrow, by our tests."], "caution": "Some of these results are doubtful; see the notes after them.", "values": {"electron_frohlich_coupling": null, "electron_polaron_binding_meV": null, "electron_polaron_mass_m_e": null, "hole_frohlich_coupling": null, "hole_polaron_binding_meV": null, "hole_polaron_mass_m_e": null, "mean_longitudinal_polar_phonon_meV": null}, "structure": {"cell": {"a": 5.263, "c": 7.517}, "sites": [["Ba", "1a", 0, 0, 0], ["Hf", "1b", 0, 0, 0.5], ["P", "2d", "1/3", "2/3", 0.256], ["O", "2d", "1/3", "2/3", 0.0559], ["O", "6i", 0.1752, 0.8248, 0.3292]], "relaxed_in": "r²SCAN", "starting_structure": "a calculated one from the Materials Cloud three-dimensional crystals database, as copied in the data set Massive Atomic Diversity"}, "ground_state": {"method": "r²SCAN", "program": "dft", "energy_above_hull_meV_per_atom": 8, "magnetic_order": "none"}, "notes_on_the_results": {"notes": ["A vibration at Γ is imaginary, at 62i cm⁻¹, so the crystal would distort. That vibration's kinetic energy is 100% O.", "ε∞ is 2.85. What follows is for the undistorted crystal, and leaves out any vibration that stays imaginary with the long wave's own field. By the others, 1/ε∞ − 1/ε₀, as a mean over directions, is 0.268. The longitudinal polar modes that screen most lie between 8 and 147 meV. One mean stands for them only roughly. Of all this, only ε∞ counts as a value.", "Electrons, at Γ: the conductivity mass is 0.76, and α uses ⟨√m⟩² = 0.78. Summed over the polar modes, α is 4.38, and with a mean phonon of 48 meV the length √(ħ/2mω) is 10.0 Å. The polaron is bound by 226 meV, and its mass is 2.4. None of these numbers for the electrons counts as a value, since the crystal would distort.", "Holes, at K: the conductivity mass is 2.3, and α uses ⟨√m⟩² = 3.8. Summed over the polar modes, α is 9.88, and with a mean phonon of 48 meV the length √(ħ/2mω) is 4.6 Å. The polaron is bound by 639 meV, and its mass is 880. With the band's anisotropy, the coupling is taken to add to the polaron's mass as α = 12.80 would in a round band. By direction and band, the masses run from about 1.2 to 9.2 or more, so one mass stands for them only roughly. The polaron's binding and mass are unsure, since so strongly coupled a carrier may well trap itself and hop, which a large polaron's model doesn't describe. None of these numbers for the holes counts as a value, since the crystal would distort, and since in r²SCAN another valley at A, or a flat stretch of the band, lies within 0.05 eV of their edge, and the model leaves that out.", "The remaining notes are on the crystal's structure and ground state.", "The crystal lies 8 meV per atom above another structure of this formula, one from the Materials Project in space group C2/m."]}, "run_times": {"this_property": ["r²SCAN DFPT Γ-point phonons, permittivity and Born charges with their ground state (12 atoms, 75 k-points, further k-points of its own for the field's response): 17 s on 16 vCPUs (AMD EPYC).", "r²SCAN single point with band energies, 4 runs (12 atoms, 75 k-points): from 8 s (bands at 4 k-points) to 16 s (bands at 56 k-points) on 4 vCPUs (AMD EPYC), summing to 43 s.", "Together these used 7.4 vCPU-minutes."]}}